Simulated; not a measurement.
{"formula": "CaAl2Si2O8", "space_group": "P2_1", "property": "relaxed structure and formation energy", "method": {"name": "r²SCAN", "program": "dft", "known_error": "On oxides and halides in our tests, it missed measured formation enthalpies by 0.07 eV per atom and volumes by 1% on average. Its competing phases and elements may have used one too. Put on one zero, their energies agreed within 0.13 meV per atom in nine of ten, but about one magnetic run in fifty ended in another state."}, "notes": ["The hull is built from a list of measured and predicted phases of these elements, in the same method. Most of those were relaxed by a learned potential and then loosely by DFT, which in a few left the potential's cell as it was.", "A label such as Al1 counts that element's sites, in the structure's order.", "The formation energy is relative to fcc Ca, fcc Al, diamond Si and O₂ molecules.", "The gap in r²SCAN is typically 20 to 30% too narrow, by our tests."], "values": {"formation_energy_eV_per_atom": -3.243, "energy_above_hull_meV_per_atom": 4, "cohesive_energy_eV_per_atom": 6.42, "band_gap_eV": 5.48, "gap_is_direct": true, "least_direct_gap_eV": 5.48, "density_g_per_cm3": 2.7, "volume_Å3_per_atom": 13.18, "magnetic_order": "none", "dimensions_of_bonding": 3, "is_polar": true, "nearest_neighbours_Å": {"Si–O": 1.6, "Al–O": 1.72, "Ca–O": 2.36}, "neighbours": {"Ca": "7 O (6 at 2.36 to 2.55 and 1 at 2.89 Å)", "Al1 and Al2": "4 O at 1.72 to 1.76 Å [AlO₄ tetrahedron, angles 98 to 125°]", "Si1 and Si2": "4 O at 1.60 to 1.64 Å [SiO₄ tetrahedron, angles 102 to 117°]", "O1": "1 Si at 1.61 Å, 1 Al at 1.73 Å (Si–O–Al 146°) and 1 Ca at 2.89 Å", "O2, O3, O4, O5, O6 and O7": "1 Si at 1.63 to 1.64 Å, 1 Al at 1.75 to 1.76 Å (Si–O–Al 124 to 133°) and 1 Ca at 2.36 to 2.55 Å", "O8": "1 Si at 1.60 Å and 1 Al at 1.72 Å (Si–O–Al 140°)"}, "shortest_distances_of_other_pairs_Å": {"Al–Si": 3.01, "Ca–Si": 3.12, "Ca–Al": 3.18}, "lowest_mixture_of_other_formulas": [{"formula": "Ca3Al2Si3O12", "space_group": "Ia-3d", "share_of_atoms": 0.513, "formation_energy_eV_per_atom": -3.313, "structure_is_from": "the Materials Project"}, {"formula": "Al2SiO5", "space_group": "P-1", "share_of_atoms": 0.41, "formation_energy_eV_per_atom": -3.207, "structure_is_from": "the Materials Project"}, {"formula": "SiO2", "space_group": "P3_221", "share_of_atoms": 0.077, "formation_energy_eV_per_atom": -3.021, "structure_is_from": "the Materials Project"}], "energy_above_that_mixture_meV_per_atom": 4}, "measured": ["Measured: density 2.7 g/cm³ (svyatoslavite, monoclinic).", "Measured on CaAl2Si2O8 (anorthite, P-1): formation enthalpy -4234 kJ/mol (298.15 K).", "Measured on CaAl2Si2O8 (anorthite, P-1): formation enthalpy -4228.7 kJ/mol (298 K, from the elements, adjusted for consistency with phase equilibria).", "Measured on CaAl2Si2O8 (anorthite, P-1): formation enthalpy -4234 kJ/mol, or -3.3756 eV/atom (298.15 K).", "Measured on CaAl2Si2O8 (P-1): volume 12.85 Å³/atom (diffraction).", "Measured on CaAl2Si2O8 (P-1): volume 12.86 Å³/atom (diffraction)."], "structure": {"cell": {"a": 4.85, "b": 8.586, "c": 8.233, "beta": 90.25}, "sites": [["Ca", "2a", 0.1368, 0, 0.2501], ["Al", "2a", 0.1006, 0.6681, 0.4356], ["Al", "2a", 0.3988, 0.3711, 0.0708], ["Si", "2a", 0.0949, 0.6824, 0.0486], ["Si", "2a", 0.3894, 0.3587, 0.4494], ["O", "2a", 0.0023, 0.1725, 0.7655], ["O", "2a", 0.1728, 0.2106, 0.0681], ["O", "2a", 0.1895, 0.2054, 0.442], ["O", "2a", 0.2186, 0.5003, 0.5379], ["O", "2a", 0.2318, 0.5263, 0.9701], ["O", "2a", 0.3046, 0.8309, 0.0418], ["O", "2a", 0.339, 0.8228, 0.4405], ["O", "2a", 0.4758, 0.411, 0.2704]], "relaxed_in": "r²SCAN", "before_relaxation": {"source": "a calculated one from the Open Quantum Materials Database", "space_group": "P2_1", "cell": {"a": 4.789, "b": 8.587, "c": 8.182, "beta": 90.01}, "sites": [["Ca", "2a", 0.1413, 0, 0.2506], ["Al", "2a", 0.0961, 0.6601, 0.4342], ["Al", "2a", 0.4036, 0.3693, 0.0689], ["Si", "2a", 0.0932, 0.6747, 0.0482], ["Si", "2a", 0.3974, 0.3553, 0.4506], ["O", "2a", 0.0104, 0.1487, 0.7666], ["O", "2a", 0.1777, 0.2069, 0.0695], ["O", "2a", 0.1978, 0.2, 0.4421], ["O", "2a", 0.2239, 0.4967, 0.5428], ["O", "2a", 0.2397, 0.523, 0.9611], ["O", "2a", 0.2996, 0.8268, 0.0488], ["O", "2a", 0.3289, 0.8192, 0.4363], ["O", "2a", 0.4882, 0.4091, 0.2698]]}}, "notes_on_the_results": {"notes": ["DFT reaches this structure both by itself and after a learned potential has taken the relaxation's first steps. No distortion of lower symmetry was looked for, except any that an order of spins or orbitals brings, so the crystal may be unstable against one.", "Through its 7 O, Ca shares edges with 2 Al and 2 Si, and corners with 3 Al and 3 Si. Through its 4 O, Al1 shares edges with 2 Ca, and corners with 4 Si. Through its 4 O, Al2 shares corners with 3 Ca and 4 Si. Through its 4 O, Si1 shares edges with 2 Ca, and corners with 4 Al. Through its 4 O, Si2 shares corners with 3 Ca and 4 Al.", "Another structure of this formula, one from the Materials Project in space group P-3c1, lies 3 meV per atom below the crystal, which counts as a tie, and its volume is about 3% smaller.", "Another structure of this formula, in space group P-1, lies 1 meV per atom below the crystal, which counts as a tie, and its volume is about 2% smaller.", "No moments survive from a start with parallel spins.", "The band gap is direct, at Γ."]}, "run_times": {"relaxation_and_ground_state": ["The learned potential PET-MAD, first guess at the structure, which DFT may not use (26 atoms): 14 s on 4 vCPUs (Intel Xeon).", "r²SCAN single point, 3 runs (26 atoms): from 14 s to 16 s (both of those: 36 k-points, spin-polarised) on 16 vCPUs (AMD EPYC), summing to 45 s.", "r²SCAN relaxation, 2 runs (26 atoms): 12 s (36 k-points, 4 steps) and 13 s (24 k-points, 5 steps) on 16 vCPUs (AMD EPYC).", "r²SCAN single point with band energies (26 atoms, 36 k-points, bands at 73 k-points): 19 s on 16 vCPUs (AMD EPYC).", "r²SCAN single point with band energies (26 atoms, 36 k-points, bands at 5 k-points): 28 s on 4 vCPUs (AMD EPYC).", "Together these used 27 vCPU-minutes."]}}